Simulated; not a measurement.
{"series": "The ions of YMe₃₋ₙClₙ, in the gas", "what_changes": "the number of Me ligands that Cl replaces, n", "about": "These values are gathered from the members' own records, and the series may have further members that aren't given here. A pair of members is compared in the methods that have both. The methods disagree on it if two put it in opposite orders, each by more than any stated margin, and it's otherwise too close to tell if one is within that margin. Signs are counted likewise. A percentage is null where the mean size is within the margin. Agreement between methods doesn't show that they're right.", "quantities": [{"quantity": "the vertical ionisation energy, in eV", "methods_and_checks": ["Single points in PySCF, in a triple-zeta basis with diffuse functions (quadruple zeta for CCSD(T)), on ωB97X-D3(BJ) structures, with a shared spin–orbit shift and, unless the value is vertical, zero-point energy. A member may never have been made. The check that follows covers only the members that are marked as within it. On 24 measured vertical ionisation energies of transition metals' compounds (d⁰ and d¹⁰ halides and oxides, metallocenes and two carbonyls), ωB97M-V is off by a mean of 0.22 eV (2.3%), which passes the limit of 5% that was set beforehand, as do its trends."], "members": [{"member": "YMe3", "ωB97M-V": 8.58, "PBE0-D3(BJ)": 8.18, "r²SCAN-D4": 7.94, "B2GP-PLYP-D3(BJ)": 8.38, "CCSD(T)": 8.57}, {"member": "YMeCl2", "ωB97M-V": 9.59, "PBE0-D3(BJ)": 9.39, "r²SCAN-D4": 9.2, "B2GP-PLYP-D3(BJ)": 9.47, "CCSD(T)": 9.55}, {"member": "YCl3", "ωB97M-V": 11.57, "PBE0-D3(BJ)": 10.98, "r²SCAN-D4": 10.68, "B2GP-PLYP-D3(BJ)": 11.35, "CCSD(T)": 11.66}], "agreement": {"margin": 0.05, "all methods": {"on_each_member's_sign": {"agree": 3, "disagree": 0}, "on_each_pair's_order": {"agree": 3, "disagree": 0}}, "PBE0-D3(BJ) against ωB97M-V": {"on_each_member's_sign": {"agree": 3, "disagree": 0}, "on_each_pair's_order": {"agree": 3, "disagree": 0}, "mean_difference": -0.397, "mean_absolute_difference_as_percent_of_the_mean_size": 4.0, "mean_absolute_difference_in_changes_between_members_as_percent_of_their_mean_size": 13.0}, "r²SCAN-D4 against ωB97M-V": {"on_each_member's_sign": {"agree": 3, "disagree": 0}, "on_each_pair's_order": {"agree": 3, "disagree": 0}, "mean_difference": -0.64, "mean_absolute_difference_as_percent_of_the_mean_size": 6.5, "mean_absolute_difference_in_changes_between_members_as_percent_of_their_mean_size": 16.7}, "B2GP-PLYP-D3(BJ) against ωB97M-V": {"on_each_member's_sign": {"agree": 3, "disagree": 0}, "on_each_pair's_order": {"agree": 3, "disagree": 0}, "mean_difference": -0.18, "mean_absolute_difference_as_percent_of_the_mean_size": 1.8, "mean_absolute_difference_in_changes_between_members_as_percent_of_their_mean_size": 3.3}, "CCSD(T) against ωB97M-V": {"on_each_member's_sign": {"agree": 3, "disagree": 0}, "on_each_pair's_order": {"agree": 3, "disagree": 0}, "mean_difference": 0.0133, "mean_absolute_difference_as_percent_of_the_mean_size": 0.5, "mean_absolute_difference_in_changes_between_members_as_percent_of_their_mean_size": 4.3}}}, {"quantity": "the adiabatic ionisation energy, in eV", "methods_and_checks": ["Single points in PySCF, in a triple-zeta basis with diffuse functions (quadruple zeta for CCSD(T)), on ωB97X-D3(BJ) structures, with a shared spin–orbit shift and, unless the value is vertical, zero-point energy. A member may never have been made. Each ion has the lowest form that any start reached. Other isomers weren't searched for, and may lie lower. The check that follows covers only the members that are marked as within it. On 23 measured adiabatic ionisation energies of transition metals' compounds (small oxides, carbonyls, Cp compounds and three monofluorides), ωB97M-V is off by a mean of 0.22 eV (2.9%), which passes the limit of 5% that was set beforehand, as do its trends."], "members": [{"member": "YMe3", "ωB97M-V": 7.84, "PBE0-D3(BJ)": 7.67, "r²SCAN-D4": 7.53, "B2GP-PLYP-D3(BJ)": 7.72, "CCSD(T)": 7.83}, {"member": "YMeCl2", "ωB97M-V": 8.64, "PBE0-D3(BJ)": 8.5, "r²SCAN-D4": 8.35, "B2GP-PLYP-D3(BJ)": 8.54, "CCSD(T)": 8.62}, {"member": "YCl3", "ωB97M-V": 10.6, "PBE0-D3(BJ)": 10.4, "r²SCAN-D4": 10.32, "B2GP-PLYP-D3(BJ)": 10.6, "CCSD(T)": 10.72}], "agreement": {"margin": 0.05, "all methods": {"on_each_member's_sign": {"agree": 3, "disagree": 0}, "on_each_pair's_order": {"agree": 3, "disagree": 0}}, "PBE0-D3(BJ) against ωB97M-V": {"on_each_member's_sign": {"agree": 3, "disagree": 0}, "on_each_pair's_order": {"agree": 3, "disagree": 0}, "mean_difference": -0.17, "mean_absolute_difference_as_percent_of_the_mean_size": 1.9, "mean_absolute_difference_in_changes_between_members_as_percent_of_their_mean_size": 2.2}, "r²SCAN-D4 against ωB97M-V": {"on_each_member's_sign": {"agree": 3, "disagree": 0}, "on_each_pair's_order": {"agree": 3, "disagree": 0}, "mean_difference": -0.293, "mean_absolute_difference_as_percent_of_the_mean_size": 3.2, "mean_absolute_difference_in_changes_between_members_as_percent_of_their_mean_size": 1.1}, "B2GP-PLYP-D3(BJ) against ωB97M-V": {"on_each_member's_sign": {"agree": 3, "disagree": 0}, "on_each_pair's_order": {"agree": 3, "disagree": 0}, "mean_difference": -0.0733, "mean_absolute_difference_as_percent_of_the_mean_size": 0.8, "mean_absolute_difference_in_changes_between_members_as_percent_of_their_mean_size": 4.3}, "CCSD(T) against ωB97M-V": {"on_each_member's_sign": {"agree": 3, "disagree": 0}, "on_each_pair's_order": {"agree": 3, "disagree": 0}, "mean_difference": 0.03, "mean_absolute_difference_as_percent_of_the_mean_size": 0.6, "mean_absolute_difference_in_changes_between_members_as_percent_of_their_mean_size": 5.1}}}, {"quantity": "the adiabatic electron affinity, in eV", "methods_and_checks": ["Single points in PySCF, in a triple-zeta basis with diffuse functions (quadruple zeta for CCSD(T)), on ωB97X-D3(BJ) structures, with a shared spin–orbit shift and, unless the value is vertical, zero-point energy. A member may never have been made. Each ion has the lowest form that any start reached. Other isomers weren't searched for, and may lie lower. The check that follows covers only the members that are marked as within it. On 36 measured adiabatic electron affinities of transition metals' compounds (mostly oxides and carbonyls, with only two halides), ωB97M-V is off by a mean of 0.20 eV (9.8%), which passes the limit of 12% that was set beforehand, as do its trends."], "members": [{"member": "YMe3", "ωB97M-V": 0.64, "PBE0-D3(BJ)": 0.79, "r²SCAN-D4": 0.82, "B2GP-PLYP-D3(BJ)": 0.79, "CCSD(T)": 0.86}, {"member": "YMeCl2", "ωB97M-V": 1.13, "PBE0-D3(BJ)": 1.26, "r²SCAN-D4": 1.3, "B2GP-PLYP-D3(BJ)": 1.24, "CCSD(T)": 1.29}, {"member": "YCl3", "ωB97M-V": 1.45, "PBE0-D3(BJ)": 1.54, "r²SCAN-D4": 1.59, "B2GP-PLYP-D3(BJ)": 1.52, "CCSD(T)": 1.55}], "agreement": {"margin": 0.05, "all methods": {"on_each_member's_sign": {"agree": 3, "disagree": 0}, "on_each_pair's_order": {"agree": 3, "disagree": 0}}, "PBE0-D3(BJ) against ωB97M-V": {"on_each_member's_sign": {"agree": 3, "disagree": 0}, "on_each_pair's_order": {"agree": 3, "disagree": 0}, "mean_difference": 0.123, "mean_absolute_difference_as_percent_of_the_mean_size": 11.5, "mean_absolute_difference_in_changes_between_members_as_percent_of_their_mean_size": 7.4}, "r²SCAN-D4 against ωB97M-V": {"on_each_member's_sign": {"agree": 3, "disagree": 0}, "on_each_pair's_order": {"agree": 3, "disagree": 0}, "mean_difference": 0.163, "mean_absolute_difference_as_percent_of_the_mean_size": 15.2, "mean_absolute_difference_in_changes_between_members_as_percent_of_their_mean_size": 4.9}, "B2GP-PLYP-D3(BJ) against ωB97M-V": {"on_each_member's_sign": {"agree": 3, "disagree": 0}, "on_each_pair's_order": {"agree": 3, "disagree": 0}, "mean_difference": 0.11, "mean_absolute_difference_as_percent_of_the_mean_size": 10.2, "mean_absolute_difference_in_changes_between_members_as_percent_of_their_mean_size": 9.9}, "CCSD(T) against ωB97M-V": {"on_each_member's_sign": {"agree": 3, "disagree": 0}, "on_each_pair's_order": {"agree": 3, "disagree": 0}, "mean_difference": 0.16, "mean_absolute_difference_as_percent_of_the_mean_size": 14.9, "mean_absolute_difference_in_changes_between_members_as_percent_of_their_mean_size": 14.8}}}, {"quantity": "the peak of the total cross section for ionisation by electrons, in Å²", "methods_and_checks": ["The binary-encounter-Bethe (BEB) model, on PySCF's Hartree–Fock orbitals with its threshold moved to DFT's ionisation energy, or on G₀W₀'s levels from ωB97X-D3(BJ). Both have core potentials beyond Ne. On 1 measured peak cross section of a transition metal's compound, BEB on Hartree–Fock's levels is off by 0.30 Å² (2.0%), but that is too few to judge."], "members": [{"member": "YMe3", "BEB on Hartree–Fock's levels": 15.2, "BEB on G₀W₀'s levels": 16.4}, {"member": "YMeCl2", "BEB on Hartree–Fock's levels": 13.6, "BEB on G₀W₀'s levels": 15.1}, {"member": "YCl3", "BEB on Hartree–Fock's levels": 13.1, "BEB on G₀W₀'s levels": 14.6}], "agreement": {"BEB on G₀W₀'s levels against BEB on Hartree–Fock's levels": {"on_each_member's_sign": {"agree": 3, "disagree": 0}, "on_each_pair's_order": {"agree": 3, "disagree": 0}, "mean_difference": 1.4, "mean_absolute_difference_as_percent_of_the_mean_size": 10.0, "mean_absolute_difference_in_changes_between_members_as_percent_of_their_mean_size": 14.3}}}, {"quantity": "the mean static electronic polarisability, in Å³", "methods_and_checks": ["ωB97M-V without its VV10 term, in PySCF, with all electrons in x2c-TZVPPall and diffuse functions. The polarisability is the electronic part alone, from the dipole in small static fields. The check that follows covers only the members that are marked as within it. On 16 measured polarisabilities (of hydrides, halides, three metallocenes and OsO4), ωB97M-V is off by a mean of 0.31 Å³ (3.6%), which passes the limit of 6% that was set beforehand, as do its trends."], "members": [{"member": "YMe3", "ωB97M-V": 12.8}, {"member": "YMeCl2", "ωB97M-V": 12.0}, {"member": "YCl3", "ωB97M-V": 11.7}]}]}